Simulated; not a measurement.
{"formula": "Co4NiIn5", "space_group": "P4/mmm", "property": "electric field gradients and quadrupole couplings", "method": {"name": "r²SCAN", "program": "our DFT code", "known_error": "In our tests on 74 crystals, none a known magnet or with a U, 83 quadrupole couplings lay typically 10% from the measured ones, but small ones can be far off, and in four salts with nearly degenerate d orbitals Fe's Mössbauer splittings were mostly 1.6 to 3 times too large."}, "notes": ["The gradients are for atoms at rest. Vzz is the tensor's principal value of largest size. A coupling is the size of eQVzz/h, for the isotope's tabulated quadrupole moment Q (Stone, IAEA, INDC(NDS)-0833, 2021). A site's number counts its element's sites in the structure's order.", "Spin–orbit coupling is left out, which can move the gradients at and beside In. In our tests it moved some heavy elements' by next to nothing, and Bi's in Bi₂Se₃ by over half.", "The gradient at Ni is less sure than the known error says. In our repeats of gradients over 0.3 × 10²¹ V/m² that passed our other checks, our DFT code's and VASP's sizes differed by over a quarter at 17 of 48 sites of Ni and 12 of 44 of Ir, against 4% of all others.", "The gradients are those of the magnetic state, whose order, uneven filling of the orbitals or slight distortion can give a site a gradient or an asymmetry that the structure's symmetry forbids. Where it makes a site's atoms differ, the largest is given. An NQR line leaves out the hyperfine field of that order, which would split it.", "The remaining notes are on the crystal's structure and ground state.", "r²SCAN puts the magnetic metals Cr, Fe and Co too low in energy beside many of their compounds, so one that has been made can seem unstable, most of all where that element is among its competing phases.", "r²SCAN can give a metal moments that are too large, or that the real one lacks, and can choose the wrong order."], "caution": "Some of these results are doubtful; see the notes after them.", "values": {"sites": {"Ni": {"Vzz_1e21_V_per_m2": -0.52, "asymmetry": 0.29, "isotope": "61Ni", "quadrupole_coupling_size_MHz": 2.04, "highest_NQR_line_MHz": 1.03}, "Co1": {"Vzz_1e21_V_per_m2": 0.38, "asymmetry": 0.04, "isotope": "59Co", "quadrupole_coupling_size_MHz": 3.9, "highest_NQR_line_MHz": 0.835}, "Co2": {"Vzz_1e21_V_per_m2": 0.38, "asymmetry": 0.23, "isotope": "59Co", "quadrupole_coupling_size_MHz": 3.84, "highest_NQR_line_MHz": 0.819}, "In1": {"Vzz_1e21_V_per_m2": 1.34, "asymmetry": 0.12, "Vzz_axis": "at right angles to c", "isotope": "115In", "quadrupole_coupling_size_MHz": 25.1, "highest_NQR_line_MHz": 4.18}, "In2": {"Vzz_1e21_V_per_m2": -0.76, "asymmetry": 0.4, "Vzz_axis": "at right angles to c", "isotope": "115In", "quadrupole_coupling_size_MHz": 14.2, "highest_NQR_line_MHz": 2.33}, "In3": {"Vzz_1e21_V_per_m2": 1.22, "asymmetry": 0.01, "Vzz_axis": "at right angles to c", "isotope": "115In", "quadrupole_coupling_size_MHz": 22.9, "highest_NQR_line_MHz": 3.81}}}, "structure": {"cell": {"a": 3.116, "c": 15.632}, "sites": [["Ni", "1a", 0, 0, 0], ["Co", "2g", 0, 0, 0.1981], ["Co", "2g", 0, 0, 0.3997], ["In", "1d", 0.5, 0.5, 0.5], ["In", "2h", 0.5, 0.5, 0.0995], ["In", "2h", 0.5, 0.5, 0.2999]], "relaxed_in": "r²SCAN", "starting_structure": "a guess, made by putting other elements into a known structure and scaling its cell"}, "ground_state": {"method": "r²SCAN", "program": "our DFT code", "energy_above_hull_meV_per_atom": 183, "magnetic_order": "antiferromagnetic"}, "notes_on_the_results": {"notes": ["By Löwdin's projections, In1's p orbital along the axis of Vzz holds 0.79 electrons, and the two across it 0.82 each on average; In2's p orbital along the axis of Vzz holds 0.82 electrons, and the two across it 0.81 each on average; In3's p orbital along the axis of Vzz holds 0.79 electrons, and the two across it 0.82 each on average. These counts move charge from anions to cations, so they compare only between sites with like neighbours, and to about 0.03 electron. In our tests an imbalance of under 0.2 electron followed the gradient poorly.", "At Ni, Co1 and Co2, a coarser mesh of k-points may change the gradient by up to a quarter, or by 0.04 × 10²¹ V/m² where it is small.", "The remaining notes are on the crystal's structure and ground state.", "In its magnetic order, a distortion strains the crystal by up to 1.5%, which is averaged out in the structure that is given."]}, "run_times": {"this_property": ["Our DFT code, r²SCAN single point with electric field gradients, 2 runs (20 atoms, spin-polarised): 1.7 min (336 k-points) and 2.8 min (624 k-points) on 16 vCPUs (AMD EPYC).", "Our DFT code, r²SCAN single point (20 atoms, 336 k-points, spin-polarised): 2.1 min on 16 vCPUs (AMD EPYC).", "Together these used 1.8 vCPU-hours."]}}